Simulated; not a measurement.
{"formula": "Os2Si3", "space_group": "Pbcn", "property": "relaxed structure and formation energy", "method": {"name": "r²SCAN", "program": "our DFT code", "known_error": "On alloys and other crystals with few anions or none in our tests, it missed measured formation enthalpies by 0.05 eV per atom and volumes by 1.5% on average. Its competing phases and elements may have used any of our builds. Put on one zero, their energies agreed within 0.13 meV per atom in nine of ten, but about one magnetic run in fifty ended in another state."}, "notes": ["A learned potential took the relaxation's first steps, and DFT finished it. No distortion of lower symmetry was looked for, except any that an order of spins or orbitals brings, so the crystal may be unstable against one.", "The values with spin–orbit coupling rest on a further run, with no atom moved. All the others leave it out. In our tests on six compounds, our DFT code and VASP differed by 0.01 eV per atom on average in the coupling's effect on the formation energy.", "The hull is built from a list of measured and predicted phases of these elements, in the same method. Most of those were relaxed by a learned potential and then loosely by DFT, which in a few left the potential's cell as it was.", "In our tests the cohesive energies of 22 transition metals missed by 0.4 eV per atom on average, and a compound carries its elements' errors in proportion.", "A label such as Os1 counts that element's sites, in the structure's order.", "The formation energy is relative to hcp Os and diamond Si.", "In an intermetallic compound, boride, carbide or silicide of a transition metal, the gap in r²SCAN can be too wide as well as too narrow."], "structure": {"cell": {"a": 11.188, "b": 8.963, "c": 5.591}, "sites": [["Os", "4c", 0, 0.0374, 0.25], ["Os", "4c", 0, 0.577, 0.25], ["Os", "8d", 0.2449, 0.1871, 0.2377], ["Si", "8d", 0.0742, 0.2048, 0.9427], ["Si", "8d", 0.1324, 0.3965, 0.397], ["Si", "8d", 0.1804, 0.0636, 0.5895]], "relaxed_in": "r²SCAN", "before_relaxation": {"source": "a calculated one from the Materials Project", "space_group": "Pbcn", "cell": {"a": 11.195, "b": 8.966, "c": 5.598}, "sites": [["Os", "4c", 0, 0.0371, 0.25], ["Os", "4c", 0, 0.577, 0.25], ["Os", "8d", 0.2448, 0.1872, 0.2374], ["Si", "8d", 0.0745, 0.2043, 0.9418], ["Si", "8d", 0.1312, 0.3951, 0.397], ["Si", "8d", 0.1809, 0.0633, 0.5894]]}}, "values": {"formation_energy_eV_per_atom": -0.449, "energy_above_hull_meV_per_atom": 0, "cohesive_energy_eV_per_atom": 6.5, "band_gap_eV": 0.95, "gap_is_direct": true, "least_direct_gap_eV": 0.95, "density_g_per_cm3": 11.01, "volume_Å3_per_atom": 14.02, "magnetic_order": "none", "formation_energy_with_spin_orbit_eV_per_atom": -0.42, "band_gap_with_spin_orbit_eV": 0.86, "least_direct_gap_with_spin_orbit_eV": 0.86, "dimensions_of_bonding": 3, "is_polar": false, "nearest_neighbours_Å": {"Os–Si": 2.34}, "neighbours": {"Os1": "8 Si at 2.39 to 2.78 Å and 4 Os (2 at 2.87 and 2 at 3.05 Å)", "Os2": "6 Si (2 at 2.34, 2 at 2.38 and 2 at 2.48 Å) and 4 Os (2 at 3.02 and 2 at 3.12 Å)", "Os3": "8 Si (7 at 2.37 to 2.53 and 1 at 3.08 Å) and 4 Os (3 at 3.02 and 1 at 3.05 Å)", "Si1": "5 Os at 2.38 to 2.56 Å and 3 Si (1 at 2.63, 1 at 2.72 and 1 at 2.81 Å)", "Si2": "5 Os (4 at 2.34 to 2.48 and 1 at 3.08 Å) and 3 Si (1 at 2.73, 1 at 2.79 and 1 at 3.02 Å)", "Si3": "5 Os at 2.37 to 2.78 Å and 4 Si at 2.63 to 2.81 Å"}, "lowest_mixture_of_other_formulas": [{"formula": "OsSi2", "space_group": "Cmce", "share_of_atoms": 0.6, "formation_energy_eV_per_atom": -0.479, "structure_is_from": "the Materials Project"}, {"formula": "OsSi", "space_group": "P2_13", "share_of_atoms": 0.4, "formation_energy_eV_per_atom": -0.376, "structure_is_from": "the Materials Project"}], "energy_above_that_mixture_meV_per_atom": -11}, "measured": ["Measured: band gap 2.3 eV (orthorhombic).", "Measured: band gap 2.3 eV (Ru2Si3 type, orthorhombic, 300 K, direct).", "Measured: band gap 2.3 eV (direct, approximate).", "Measured: density 11.15 g/cm³ (orthorhombic, X-ray density).", "Measured: density 11.15 g/cm³ (orthorhombic Ru2Ge3 type, X-ray density).", "Measured: formation enthalpy -49.5 kcal/mol (298 K).", "Measured: volume 13.74 Å³/atom (diffraction)."], "notes_on_the_results": {"notes": ["Learned potentials relaxed some other structures of this formula and put them higher, and DFT didn't calculate them, so one may still be lower. The nearest is in space group P-4c2, and is estimated to lie about 35 meV per atom higher.", "The relaxed crystal is itself among the listed phases, one from the Materials Project, and the Materials Project or the COD lists a sample in its space group.", "No moments survive from a start with parallel spins.", "The band gap is direct, at Γ."]}, "run_times": {"relaxation_and_ground_state": ["The learned potential PET-MAD, first guess at the structure, which DFT may not use (40 atoms): 28 s on 4 vCPUs (AMD EPYC).", "Our DFT code, r²SCAN single point, 2 runs (40 atoms): 22 s (24 k-points) and 2.0 min (16 k-points, spin-polarised) on 4 vCPUs (Intel Xeon).", "Our DFT code, r²SCAN single point, 2 runs (40 atoms): 17 s (90 k-points) and 21 s (96 k-points) on 16 vCPUs (AMD EPYC).", "Our DFT code, r²SCAN relaxation, 2 runs (40 atoms): 12 s (32 k-points, 2 steps) and 15 s (16 k-points, 6 steps) on 16 vCPUs (AMD EPYC).", "Our DFT code, r²SCAN single point with band energies, 3 runs (40 atoms, 54 k-points): from 11 s (bands at 9 k-points) to 35 s (bands at 69 k-points) on 16 vCPUs (AMD EPYC), summing to 58 s.", "Our DFT code, r²SCAN+SOC single point with band energies (40 atoms, 24 k-points, bands at 13 k-points): 46 s on 16 vCPUs (AMD EPYC).", "Together these used 57 vCPU-minutes."]}}